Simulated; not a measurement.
{"material": "A free film of monoclinic (P2₁/c) ZrO2 with (001) faces, 6 layers of cations thick, in a 2×1 cell, at its crystal's own lattice, bare, doped with 1 × (2 Gd for Zr and 1 O vacancy) in the cell", "series": ["A free film of ZrO2, 6 layers of cations thick, with 4 in each, at its crystal's own lattice, doped with 1 × (2 Gd for Zr and 1 O vacancy) in the cell. What changes is the phase and its face.", "A free film of a compound in the phase monoclinic (P2₁/c) with (001) faces, 6 layers of cations thick, in a 2×1 cell, at its crystal's own lattice, bare, doped with 1 × (2 Gd for the host's cation and 1 O vacancy) in the cell. What changes is the compound.", "A free film of monoclinic (P2₁/c) ZrO2 with (001) faces, 6 layers of cations thick, in a 2×1 cell, at its crystal's own lattice, bare, doped with 1 × (a dopant's neutral group) in the cell. What changes is the dopant."], "method": "Plane-wave PAW DFT in VASP 6.6.1, with static nuclei and a 600 eV cutoff, on a neutral periodic film of Zr22Gd2O47 with 14 Å of vacuum and a dipole correction. It was cut from the crystal's r²SCAN+rVV10 structure (indexed on a cell of 5.130, 5.234 and 5.291 Å at 90.0°, 99.1° and 90.0°), with a face of 10.259 × 5.234 Å at 90.0°. The 4f shell of Gd is held in the core. Energies are on a 1×2 k-mesh that is shifted off Γ. Levels are on a 1×2 one with Γ, which can miss a band's edge, and so are HSE06's energies, as differences from r²SCAN+rVV10's. One-shot HSE06 is HSE06's energy and levels on r²SCAN+rVV10's orbitals, without self-consistency. There is no vibrational energy, substrate or electrode. The cell has 24 cation sites, 4 in each layer, so the dopants aren't dilute. At each depth the learned potential PET-MAD, with an electrostatic term of ours, searched their sites and surroundings, from the undoped film's r²SCAN+rVV10 structure. The dopants stay in the named layers of cations, or for an anion beside them, and anything that only balances their charge may lie about a layer further. The middle is only 2 layers under a face's, so it isn't the bulk. It is both central layers, which dopants may share, so the sign of the vacuum's step there can depend on which the search took. r²SCAN+rVV10 relaxed the lowest few, with every atom free and steps from PET-MAD, and the other functionals' values are single points on the lowest that keeps the phase, or failing that the lowest. For the solution energy the undoped film takes up 2 cations of bixbyite Gd2O3 and gives off 2 cations of monoclinic ZrO2. By our own mark, a doped film keeps its phase if the bonds of the half of its cations that lie furthest from the dopants are, as vectors, within 0.16 Å of the undoped film's on average.", "known_errors": ["r²SCAN+rVV10's segregation energies, against 4 estimated from annealed surfaces (Y in ZrO2 and Al2O3, Ca in MgO and Mg in Al2O3): 143% off on average (our mark is 50%), and 3 are too large in size; 4 of 4 have the right sign. This missed our marks. Their trends across dopants, and the solution energies, are unchecked.", "The crystals' ionisation energies in HSE06, one-shot or self-consistent, against 9 from photoemission on oxides and GaN: 7% off on average (our mark is 10%), and 3 are too large in size; the changes between them are 71% off (mark 50%), and 24 of 27 go the right way. This missed our marks.", "A search with twice the effort, from another seed, found a lower form, by over 0.05 eV a cell, in 3 of 35 of the dopants' depths that keep their phase. The largest gain was 1.05 eV a cell, or 70% of their mean solution energy.", "In PBEsol, Quantum ESPRESSO's energies for each area differ from VASP's by 1.1% on average, in 82 of our bare films.", "On average over the 319 of our bare ZrO2 films that had both, one-shot HSE06 differs from self-consistent HSE06 by 0.2% in the energy for each area, +0.05 eV (+0.6%) in the ionisation energy and +0.12 eV (+2.4%) in the gap.", "A dopant's own empty level may be further off. One-shot gaps are wider than self-consistent ones by 10% in TiO2, 32% in CeO2, and within 5% of them in our other compounds that had both.", "A doped film often has several nearly tied forms, and which is lowest can change the vacuum's step by 1 eV, or as much as its whole size."], "doubts": ["Some of these results are doubtful; see the notes after them."], "thickness_at_the_crystal's_density_nm": 1.57, "segregation_energy_eV_per_Gd": {"about": "The film's energy with the dopants there, over that with them in its middle.", "in the top layer": {"r²SCAN+rVV10": -0.257, "r²SCAN": -0.241, "PBEsol": -0.222, "LDA": -0.289, "one-shot HSE06": -0.224, "methods_agree_on_the_sign": "yes"}, "in the second layer": {"r²SCAN+rVV10": -0.244, "r²SCAN": -0.296, "PBEsol": -0.254, "LDA": -0.162, "one-shot HSE06": -0.34, "methods_agree_on_the_sign": "yes"}}, "about_the_edges": "Against the vacuum beside each face. The film's own edges are its last filled and first empty levels, wherever in the film they lie.", "the_undoped_film's_own_edges_eV": {"r²SCAN+rVV10": {"top": {"ionisation_energy": 8.11, "electron_affinity": 3.84}, "bottom": {"ionisation_energy": 8.11, "electron_affinity": 3.84}, "gap": 4.27}, "one-shot HSE06": {"top": {"ionisation_energy": 8.86, "electron_affinity": 3.36}, "bottom": {"ionisation_energy": 8.87, "electron_affinity": 3.37}, "gap": 5.5}}, "about_the_sites": "Coordinations are Hoppe's effective ones, with their weighted bond lengths, and charges are Bader's. A vacancy's place is the undoped film's O site that is left over when the others are paired with the doped film's anions. Those often move so that two or more sites share the vacancy, and another of them, a few Å away, could then as well have been given.", "with_the_dopants": {"in the top layer": {"search": "PET-MAD relaxed 805 starts, of which 0 left the phase, and r²SCAN+rVV10 relaxed 3. Of PET-MAD's starts, 9 came from the forms that like dopants or hosts take. The others ended +0.11 and +0.16 eV from this one.", "r²SCAN+rVV10_change_in_the_bonds_far_from_them_A": 0.05, "that_change_in_each_layer_from_the_top_A": [0.67, 0.3, 0.14, 0.07, 0.05, 0.04], "solution_energy_eV_per_Gd": {"r²SCAN+rVV10": -0.155, "r²SCAN": -0.072, "PBEsol": -0.132, "LDA": -0.323, "one-shot HSE06": -0.037, "methods_agree_on_the_sign": "yes"}, "change_from_the_undoped_film_in_the_top's_vacuum_over_the_bottom's_eV": {"r²SCAN": -1.23, "PBEsol": -1.15, "LDA": -1.14}, "the_film's_own_edges_eV": {"r²SCAN+rVV10": {"top": {"ionisation_energy": 6.61, "electron_affinity": 2.62}, "bottom": {"ionisation_energy": 7.84, "electron_affinity": 3.85}, "gap": 3.99}, "one-shot HSE06": {"top": {"ionisation_energy": 7.38, "electron_affinity": 2.37}, "bottom": {"ionisation_energy": 8.6, "electron_affinity": 3.59}, "gap": 5.01}}, "r²SCAN+rVV10_sites": [{"what": "Gd", "depth_under_the_top_layer_A": -0.01, "coordination": 4.4, "bond_A": 2.212, "bader_charge_e": 2.09}, {"what": "Gd", "depth_under_the_top_layer_A": 0.38, "distances_to_those_before_A": [4.14], "coordination": 5.0, "bond_A": 2.273, "bader_charge_e": 2.07}, {"what": "O vacancy", "depth_under_the_top_layer_A": -1.13, "distances_to_those_before_A": [2.37, 2.6]}]}, "in the second layer": {"search": "PET-MAD relaxed 997 starts, of which 48 left the phase, and r²SCAN+rVV10 relaxed 3. Of PET-MAD's starts, 29 came from the forms that like dopants or hosts take. The others ended +0.28 and +0.28 eV from this one.", "r²SCAN+rVV10_change_in_the_bonds_far_from_them_A": 0.02, "that_change_in_each_layer_from_the_top_A": [0.74, 0.44, 0.07, 0.03, 0.01, 0.01], "solution_energy_eV_per_Gd": {"r²SCAN+rVV10": -0.142, "r²SCAN": -0.127, "PBEsol": -0.163, "LDA": -0.195, "one-shot HSE06": -0.153, "methods_agree_on_the_sign": "yes"}, "change_from_the_undoped_film_in_the_top's_vacuum_over_the_bottom's_eV": {"PBEsol": -0.49, "LDA": -0.49}, "the_film's_own_edges_eV": {"r²SCAN+rVV10": {"top": {"ionisation_energy": 7.56, "electron_affinity": 3.35}, "bottom": {"ionisation_energy": 8.11, "electron_affinity": 3.9}, "gap": 4.22}, "one-shot HSE06": {"top": {"ionisation_energy": 8.31, "electron_affinity": 2.92}, "bottom": {"ionisation_energy": 8.87, "electron_affinity": 3.47}, "gap": 5.39}}, "r²SCAN+rVV10_sites": [{"what": "Gd", "depth_under_the_top_layer_A": 2.38, "coordination": 6.4, "bond_A": 2.338, "bader_charge_e": 2.18}, {"what": "Gd", "depth_under_the_top_layer_A": 2.45, "distances_to_those_before_A": [4.82], "coordination": 5.6, "bond_A": 2.286, "bader_charge_e": 2.1}, {"what": "O vacancy", "depth_under_the_top_layer_A": 1.45, "distances_to_those_before_A": [3.82, 2.07]}]}, "in the middle": {"search": "PET-MAD relaxed 925 starts, of which 465 left the phase, and r²SCAN+rVV10 relaxed 7. Of PET-MAD's starts, 32 came from the forms that like dopants or hosts take. The others ended +0.12 (out of the phase), +0.46 (out of the phase), +0.46 (out of the phase), +0.46 (out of the phase), +0.46 (out of the phase) and +0.46 (out of the phase) eV from this one.", "r²SCAN+rVV10_change_in_the_bonds_far_from_them_A": 0.29, "that_change_in_each_layer_from_the_top_A": [0.18, 0.45, 0.69, 0.62, 0.31, 0.24], "solution_energy_eV_per_Gd": {"r²SCAN+rVV10": 0.102, "r²SCAN": 0.169, "PBEsol": 0.091, "LDA": -0.034, "one-shot HSE06": 0.187, "methods_agree_on_the_sign": "no"}, "change_from_the_undoped_film_in_the_top's_vacuum_over_the_bottom's_eV": {"r²SCAN+rVV10": 0.02, "r²SCAN": 0.02, "PBEsol": 0.02, "LDA": 0.03}, "the_film's_own_edges_eV": {"r²SCAN+rVV10": {"top": {"ionisation_energy": 8.08, "electron_affinity": 3.85}, "bottom": {"ionisation_energy": 8.06, "electron_affinity": 3.83}, "gap": 4.23}, "one-shot HSE06": {"top": {"ionisation_energy": 8.84, "electron_affinity": 3.38}, "bottom": {"ionisation_energy": 8.82, "electron_affinity": 3.37}, "gap": 5.45}}, "r²SCAN+rVV10_sites": [{"what": "Gd", "depth_under_the_top_layer_A": 5.27, "coordination": 7.2, "bond_A": 2.345, "bader_charge_e": 2.13}, {"what": "Gd", "depth_under_the_top_layer_A": 7.8, "distances_to_those_before_A": [6.25], "coordination": 6.6, "bond_A": 2.305, "bader_charge_e": 2.11}, {"what": "O vacancy", "depth_under_the_top_layer_A": 6.66, "distances_to_those_before_A": [4.24, 2.3]}]}}, "r²SCAN+rVV10_structure_with_the_dopants_in_the_top_layer": {"cell_A": [[10.259, 0.0, 0.0], [0.0, 5.234, 0.0], [0.0, 0.0, 29.4]], "fractional_positions": {"O": "0.7188 0.6714 0.7626; 0.9427 0.1736 0.7537; 0.5867 0.1279 0.7432; 0.4234 0.6086 0.7171; 0.9230 0.7262 0.6985; 0.2366 0.2549 0.6842; 0.7480 0.2620 0.6784; 0.2055 0.7677 0.6747; 0.6869 0.7658 0.6713; 0.5023 0.2978 0.6569; 0.0012 0.3073 0.6532; 0.4570 0.8397 0.6254; 0.9725 0.8085 0.6099; 0.2774 0.2517 0.5949; 0.7824 0.2683 0.5901; 0.2388 0.7391 0.5849; 0.7360 0.7571 0.5831; 0.5481 0.1877 0.5650; 0.0501 0.1889 0.5636; 0.5068 0.6877 0.5270; 0.0117 0.6935 0.5214; 0.3214 0.2459 0.5055; 0.8225 0.2487 0.5022; 0.2787 0.7600 0.4956; 0.7792 0.7582 0.4929; 0.5888 0.3119 0.4756; 0.0902 0.3110 0.4746; 0.5589 0.8017 0.4328; 0.0553 0.8027 0.4301; 0.3626 0.2536 0.4162; 0.8618 0.2597 0.4140; 0.3213 0.7433 0.4073; 0.8224 0.7548 0.4022; 0.1262 0.2030 0.3861; 0.6243 0.2245 0.3856; 0.1239 0.7380 0.3360; 0.6210 0.7810 0.3342; 0.8951 0.2615 0.3282; 0.3803 0.1872 0.3273; 0.3822 0.6986 0.3225; 0.8779 0.7674 0.3113; 0.1660 0.2949 0.2933; 0.6575 0.3393 0.2922; 0.1045 0.7939 0.2457; 0.3945 0.8395 0.2409; 0.6728 0.8344 0.2404; 0.9051 0.2934 0.2374", "Zr": "0.7958 0.9738 0.7303; 0.6097 0.4834 0.7194; 0.3375 0.5318 0.6428; 0.8472 0.5557 0.6392; 0.1263 0.0376 0.6293; 0.6360 0.0564 0.6256; 0.3854 0.9635 0.5531; 0.8916 0.9628 0.5492; 0.1683 0.4592 0.5377; 0.6716 0.4617 0.5364; 0.4296 0.5459 0.4625; 0.9315 0.5432 0.4595; 0.2106 0.0410 0.4480; 0.7132 0.0525 0.4466; 0.4716 0.9581 0.3726; 0.9766 0.9617 0.3690; 0.2583 0.4466 0.3581; 0.7460 0.4800 0.3566; 0.2522 0.9369 0.2821; 0.0134 0.5196 0.2771; 0.5383 0.6520 0.2735; 0.7900 0.0731 0.2721", "Gd": "0.0669 0.4503 0.7191; 0.4027 0.0166 0.7059"}}, "notes_on_the_results": {"doubts": ["With the host's own atoms put back, the film with the dopants in the second layer relaxes in PET-MAD to 0.86 eV over the undoped film, so its values probably include a lasting rearrangement of the host.", "No film that was relaxed with the dopants in the middle keeps its phase: the bonds far from them change by 0.29 Å. So the values there, and the segregation energies that count from them, include that rearrangement of the film, and depend on the search.", "The undoped film may have such a lower form too, whether or not its own record has found one, so this doesn't show that the dopants cause it."]}, "run_times": ["a crystal's r²SCAN+rVV10 relaxation in VASP, with steps from PET-MAD, 10 runs (12 to 24 atoms): 274 to 1,537 s each on 16 vCPUs (AMD EPYC, Intel Xeon).", "a search of the faces with the learned potential PET-MAD, 4 runs (36 to 72 atoms): 185 to 308 s each on 16 vCPUs (AMD EPYC, Intel Xeon).", "a film's r²SCAN+rVV10 relaxation in VASP, with steps from PET-MAD, 18 runs (36 to 72 atoms): 556 to 2,240 s each on 16 vCPUs (AMD EPYC, Intel Xeon).", "a crystal's r²SCAN+rVV10 relaxation in VASP, with steps from PET-MAD, 2 runs (12 atoms): 330 to 446 s each on 8 vCPUs (Intel Xeon).", "a search of the dopants' sites with the learned potential PET-MAD, 12 runs (71 atoms): 256 to 720 s each on 32 vCPUs (AMD EPYC, Intel Xeon).", "a search of the dopants' sites with the learned potential PET-MAD, 14 runs (71 atoms): 15 to 144 s each on 8 vCPUs (AMD EPYC, Intel Xeon).", "a film's single points in VASP, in r²SCAN+rVV10, r²SCAN, PBEsol and the LDA, with Bader's charges by critic2, 4 runs (71 to 72 atoms): 1,791 to 2,266 s each on 16 vCPUs (AMD EPYC).", "a film's one-shot HSE06 single point in VASP, after one in r²SCAN+rVV10, 4 runs (71 to 72 atoms): 992 to 1,255 s each on 16 vCPUs (AMD EPYC, Intel Xeon).", "a crystal's single points in VASP, in r²SCAN+rVV10, r²SCAN, PBEsol and the LDA, with Bader's charges by critic2 (24 atoms): 558 s on 8 vCPUs (AMD EPYC).", "a crystal's one-shot HSE06 single point in VASP, after one in r²SCAN+rVV10, 2 runs (24 to 40 atoms): 138 to 790 s each on 16 vCPUs (AMD EPYC).", "a crystal's r²SCAN+rVV10 relaxation in VASP, with steps from PET-MAD (40 atoms): 1,020 s on 32 vCPUs (Intel Xeon).", "a crystal's single points in VASP, in r²SCAN+rVV10, r²SCAN, PBEsol and the LDA, with Bader's charges by critic2 (40 atoms): 700 s on 32 vCPUs (AMD EPYC).", "a crystal's single points in VASP, in r²SCAN+rVV10, r²SCAN, PBEsol and the LDA, with Bader's charges by critic2 (12 atoms): 179 s on 16 vCPUs (AMD EPYC).", "a crystal's one-shot HSE06 single point in VASP, after one in r²SCAN+rVV10 (12 atoms): 197 s on 8 vCPUs (AMD EPYC)."]}